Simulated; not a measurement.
{"formula": "PtZn5", "space_group": "C2/m", "property": "relaxed structure and formation energy", "method": {"name": "r²SCAN", "program": "dft", "known_error": "On alloys and other crystals with few anions or none in our tests, it missed measured formation enthalpies by 0.05 eV per atom and volumes by 1.5% on average. Its competing phases and elements may have used any of our builds. Put on one zero, their energies agreed within 0.13 meV per atom in nine of ten, but about one magnetic run in fifty ended in another state."}, "notes": ["A learned potential took the relaxation's first steps, and DFT finished it. No distortion of lower symmetry was looked for, except any that an order of spins or orbitals brings, so the crystal may be unstable against one.", "The values with spin–orbit coupling rest on a further run, with no atom moved. All the others leave it out.", "The hull is built from a list of measured and predicted phases of these elements, in the same method. Most of those were relaxed by a learned potential and then loosely by DFT, which in a few left the potential's cell as it was.", "In our tests the cohesive energies of 22 transition metals missed by 0.4 eV per atom on average, and a compound carries its elements' errors in proportion.", "The states at the Fermi level are averaged over about 0.1 eV.", "A label such as Zn1 counts that element's sites, in the structure's order.", "The formation energy is relative to fcc Pt and hcp Zn."], "caution": "Some of these results are doubtful; see the notes after them.", "values": {"formation_energy_eV_per_atom": -0.27, "energy_above_hull_meV_per_atom": 54, "cohesive_energy_eV_per_atom": 2.44, "band_gap_eV": 0.0, "states_at_fermi_level_per_eV_per_atom": 0.22, "unenhanced_sommerfeld_coefficient_mJ_per_K2_per_mol_of_atoms": 0.52, "density_g_per_cm3": 10.34, "volume_Å3_per_atom": 13.97, "magnetic_order": "none", "formation_energy_with_spin_orbit_eV_per_atom": -0.26, "band_gap_with_spin_orbit_eV": 0.0, "states_at_fermi_level_with_spin_orbit_per_eV_per_atom": 0.22, "dimensions_of_bonding": 3, "is_polar": false, "nearest_neighbours_Å": {"Zn–Zn": 2.69, "Pt–Zn": 2.7}, "neighbours": {"Pt": "12 Zn (10 at 2.70 and 2 at 2.72 Å) [cuboctahedron]", "Zn1": "10 Zn (4 at 2.69, 4 at 2.70 and 2 at 2.73 Å) and 2 Pt at 2.70 Å [cuboctahedron]", "Zn2": "9 Zn (2 at 2.69, 6 at 2.70 and 1 at 2.73 Å) and 3 Pt (2 at 2.70 and 1 at 2.72 Å) [cuboctahedron]", "Zn3": "10 Zn at 2.69 to 2.73 Å and 2 Pt at 2.70 Å [cuboctahedron]"}, "lowest_mixture_of_other_formulas": [{"formula": "Pt2Zn11", "space_group": "I-43m", "share_of_atoms": 0.867, "formation_energy_eV_per_atom": -0.306, "structure_is_by_analogy": true}, {"formula": "PtZn3", "space_group": "I4/mmm", "share_of_atoms": 0.133, "formation_energy_eV_per_atom": -0.441, "structure_is_from": "the Materials Project"}], "energy_above_that_mixture_meV_per_atom": 54}, "structure": {"cell": {"a": 4.657, "b": 8.172, "c": 4.66, "beta": 109.1}, "sites": [["Pt", "2a", 0, 0, 0], ["Zn", "2d", 0, 0.5, 0.5], ["Zn", "4g", 0, 0.3327, 0], ["Zn", "4h", 0, 0.1659, 0.5]], "relaxed_in": "r²SCAN", "before_relaxation": {"source": "a calculated one from the Alexandria database", "space_group": "C2/m", "cell": {"a": 4.754, "b": 8.183, "c": 4.766, "beta": 109.7}, "sites": [["Pt", "2a", 0, 0, 0], ["Zn", "2d", 0, 0.5, 0.5], ["Zn", "4g", 0, 0.3335, 0], ["Zn", "4h", 0, 0.1659, 0.5]]}}, "notes_on_the_results": {"notes": ["Another structure of this formula, one from Alexandria in space group P-62m, lies 22 meV per atom below the crystal. That structure has a formation energy of −0.292 eV per atom and 14.0 Å³ per atom, and is listed with 6 atoms in its primitive cell. On its own mesh of k-points, that structure's gap is zero in r²SCAN.", "No lower state came from starting with parallel or opposed spins."]}, "run_times": {"relaxation_and_ground_state": ["The learned potential PET-MAD, first guess at the structure, which DFT may not use (6 atoms): 12 s on 4 vCPUs (AMD EPYC).", "r²SCAN single point, 7 runs (6 atoms): from 8 s (448 k-points, light settings) to 31 s (972 k-points) on 4 vCPUs (Intel Xeon), summing to 2.0 min.", "r²SCAN single point, 4 runs (12 atoms, spin-polarised, light settings): from 10 s to 14 s (both of those: 224 k-points) on 16 vCPUs (Intel Xeon), summing to 48 s.", "r²SCAN relaxation, 2 runs (6 atoms, 5 steps): 7 s (972 k-points) and 8 s (8×8×8 k-mesh) on 16 vCPUs (AMD EPYC).", "r²SCAN single point with band energies (6 atoms, 576 k-points, bands at 654 k-points): 12 s on 16 vCPUs (Intel Xeon).", "r²SCAN single point with density of states (6 atoms, 240 k-points, 1,920-point k-mesh for the density of states): 13 s on 16 vCPUs (Intel Xeon).", "r²SCAN+SOC single point with density of states (6 atoms, 240 k-points, 1,920-point k-mesh for the density of states): 25 s on 16 vCPUs (Intel Xeon).", "Together these used 39 vCPU-minutes."]}}